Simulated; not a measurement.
{"formula": "Ag5PS4Cl2", "space_group": "Amm2", "property": "Seebeck coefficient against doping and temperature", "of": {"carriers": "holes"}, "method": {"name": "Boltzmann equation at a constant relaxation time, on r²SCAN's bands with spin–orbit coupling", "program": "The DFT code and BoltzTraP2 26.3.1", "known_error": "In our only tests with gaps over 1 eV in r²SCAN, on three oxides and TiCoSb, whose gaps reach 2.2 eV, it fell short of all 14 measured coefficients, typically by a third."}, "notes": ["BoltzTraP2 interpolated the bands from 188 k-points that symmetry leaves distinct, and misses further points near the edges by about 1 meV.", "Each mass is that of one parabolic band with as many holes and the same conductivity or Seebeck coefficient.", "The values without an axis are for grains of all orientations side by side.", "While one sign of carrier conducts, the coefficient depends on how the relaxation time changes with energy, and not on its length. The second set of values has scattering in proportion to the density of states, which in doped crystals missed measurements by more, nearly always falling short, and sometimes had the wrong sign.", "Doping only moves the Fermi level in the static crystal's bands, which is crude at 10²¹ per cm³. Phonon drag and polarons are left out, and whether the crystal can be so doped or so heated isn't calculated.", "The remaining notes are on the crystal's structure and ground state.", "r²SCAN puts Cu's and Ag's filled d levels too high, so such a compound's gap is typically 0.6 to 1.1 eV too narrow, and can close."], "caution": "Some of these results are doubtful; see the notes after them.", "values": {"net_doping_per_cm3": [1e+18, 1e+19, 1e+20, 1e+21], "seebeck_coefficient_microvolt_per_K": {"300 K": [647, 449, 253, 82], "600 K": [732, 534, 337, 155], "900 K": [783, 585, 388, 197]}, "seebeck_coefficient_with_scattering_by_density_of_states_microvolt_per_K": {"300 K": [598, 401, 210, 30], "600 K": [676, 478, 280, 92], "900 K": [726, 528, 330, 140]}, "seebeck_coefficient_by_axis_microvolt_per_K": {"a": {"300 K": [625, 427, 236, 122], "600 K": [775, 577, 384, 219], "900 K": [846, 648, 451, 262]}, "b": {"300 K": [640, 442, 246, 73], "600 K": [718, 520, 323, 138], "900 K": [765, 566, 369, 177]}, "c": {"300 K": [687, 489, 287, 94], "600 K": [753, 554, 356, 166], "900 K": [794, 596, 398, 203]}}, "conductivity_over_relaxation_time_1e18_per_ohm_m_s": {"300 K": [0.019, 0.19, 1.9, 16], "600 K": [0.015, 0.15, 1.5, 13], "900 K": [0.012, 0.12, 1.1, 10]}, "conductivity_over_relaxation_time_by_axis_1e18_per_ohm_m_s": {"a": {"300 K": [0.0057, 0.057, 0.53, 3.9], "600 K": [0.0048, 0.048, 0.47, 4.6], "900 K": [0.0048, 0.048, 0.48, 4.8]}, "b": {"300 K": [0.041, 0.41, 4.0, 31], "600 K": [0.03, 0.3, 2.9, 24], "900 K": [0.021, 0.21, 2.1, 18]}, "c": {"300 K": [0.01, 0.1, 1.1, 12], "600 K": [0.01, 0.1, 1.0, 9.5], "900 K": [0.0086, 0.086, 0.85, 7.9]}}, "fermi_level_below_the_valence_band_top_eV": {"300 K": [-0.13, -0.07, -0.01, 0.09], "600 K": [-0.32, -0.2, -0.08, 0.06], "900 K": [-0.54, -0.36, -0.18, 0.01]}, "conductivity_mass_in_electron_masses": {"300 K": [1.5, 1.5, 1.5, 1.8], "600 K": [1.9, 1.9, 1.9, 2.2], "900 K": [2.4, 2.4, 2.5, 2.7]}, "seebeck_mass_in_electron_masses": {"300 K": [3.3, 3.3, 3.2, 2.9], "600 K": [3.2, 3.2, 3.2, 3.2], "900 K": [3.1, 3.1, 3.1, 3.1]}, "highest_power_factor_over_relaxation_time_1e10_W_per_m_K2_s": {"300 K": 15, "600 K": 30, "900 K": 40}, "doping_at_that_power_factor_per_cm3": {"300 K": 3e+20, "600 K": 9e+20, "900 K": 1e+21}, "seebeck_coefficient_at_that_power_factor_microvolt_per_K": {"300 K": 166, "600 K": 163, "900 K": 197}, "gap_of_these_bands_eV": 1.81}, "structure": {"cell": {"a": 7.419, "b": 11.22, "c": 6.211}, "sites": [["Ag", "2a", 0, 0, 0], ["Ag", "8f", 0.2803, 0.1945, 0.4562], ["P", "2b", 0.5, 0, 0.0547], ["S", "4c", 0.272, 0, 0.2467], ["S", "4e", 0.5, 0.1463, 0.8524], ["Cl", "4d", 0, 0.1698, 0.7053]], "relaxed_in": "r²SCAN", "starting_structure": "a measured one from the Crystallography Open Database"}, "ground_state": {"method": "r²SCAN", "program": "dft", "energy_above_hull_meV_per_atom": 0, "magnetic_order": "none"}, "notes_on_the_results": {"notes": ["The bands have a gap of 1.81 eV, against a gap of 1.83 eV without spin–orbit coupling.", "Within 0.3 eV of their top, the valence bands have maxima at the zone-boundary point k = (0, 1, 0) (one valley), at the zone-boundary point k = (0, 0.5, 0.5) (2 valleys, 0.13 eV lower), at a point near k = (0.5, 1, 0.19) (2 valleys, 0.14 eV lower), at the zone-boundary point k = (0, 1, 0) (one valley, 0.14 eV lower) and further off at other points. Here k is in the reciprocal axes of the conventional cell. Valleys with a barrier of under 15 meV between them count as one.", "The highest power factor is sought among the dopings of 10¹⁷ to 10²¹ per cm³ that give the coefficient the carriers' own sign, and leave the Fermi level within 0.5 eV of the gap. At 900 K it is still rising at one of those limits."]}, "run_times": {"this_property": ["r²SCAN+SOC single point with band energies, 3 runs (12 atoms, 45 k-points): from 19 s (bands at 36 k-points) to 42 s (bands at 113 k-points) on 16 vCPUs (AMD EPYC), summing to 99 s.", "BoltzTraP2, band interpolation and Boltzmann transport (12 atoms, 18 bands, 188 irreducible k-points): 8 s on 4 vCPUs (AMD EPYC).", "BoltzTraP2, band interpolation and search for valleys (12 atoms, 18 bands, 188 irreducible k-points): 2 s on 4 vCPUs (Intel Xeon).", "Together these used 27 vCPU-minutes."]}}